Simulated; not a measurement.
{"formula": "KSeO2Cl", "space_group": "P2_1/m", "property": "refractive index and optical absorption", "method": {"name": "r²SCAN by independent particles, moved to HSE06's gap, without excitons, local fields, phonons or spin–orbit coupling", "program": "dft", "known_error": "In our tests on 54 crystals with direct gaps over 1.2 eV, it missed the refractive index measured below the gap by 3% on average, while Abbe numbers were about a quarter too high, and absorption near the edge was often only half the measured."}, "notes": ["Local fields, which are strong in a molecule or a molecular ion, would lower the index most along its bonds, and can halve the birefringence.", "The onsets share the error of HSE06's gap. In our tests on 150 semiconductors to which it gave 1 to 4 eV, HSE06 missed the measured gap by 0.3 eV on average, and was up to about 1 eV too narrow in ionic ones.", "Coordinates of k are in the reciprocal axes of the conventional cell.", "The remaining notes are on the crystal's structure and ground state.", "The gap in r²SCAN is typically 20 to 30% too narrow, by our tests."], "structure": {"cell": {"a": 5.213, "b": 5.761, "c": 7.568, "beta": 99.89}, "sites": [["K", "2e", 0.1915, 0.25, 0.328], ["Se", "2e", 0.3117, 0.25, 0.7967], ["Cl", "2e", 0.8057, 0.25, 0.8932], ["O", "4f", 0.2805, 0.0216, 0.6661]], "relaxed_in": "r²SCAN", "starting_structure": "a calculated one from the Open Quantum Materials Database"}, "values": {"refractive_index_at_long_wavelengths": 1.88, "electronic_permittivity": 3.58, "refractive_index_at_589_nm": 2.01, "refractive_index_at_589_nm_by_polarisation": {"at 4° from c": 1.68, "along b": 1.82, "nearly perpendicular to the bc plane": 2.53}, "birefringence_at_long_wavelengths": 0.564, "birefringence_at_589_nm": 0.853, "abbe_number": 6.4, "onset_of_direct_absorption_at_1_per_μm_eV": 3.01, "onset_above_band_gap_eV": 0.04, "onset_of_direct_absorption_at_10_per_μm_eV": 3.07, "direct_absorption_at_589_nm_per_μm": 0, "efficiency_of_an_ideal_solar_cell_0.5_μm_thick_by_direct_absorption_percent": 4.5}, "ground_state": {"method": "r²SCAN", "program": "dft", "energy_above_hull_meV_per_atom": 31, "magnetic_order": "none"}, "notes_on_the_results": {"notes": ["Every transition is moved up by 0.71 eV, which makes the least direct gap 2.97 eV, as in HSE06. That is also its band gap.", "The transition across r²SCAN's least direct gap, at the zone-boundary point k = (0.5, 0, −0.5), is forbidden or nearly so: its Kane energy 2|p|²/m is under 0.01 eV. The first transition at that point whose mean Kane energy is 1 eV or more lies 0.06 eV higher.", "Some polarisation reaches 1 per μm at 3.00 eV, and at 3.73 eV all of them do, a spread of 0.73 eV. The first polarisation lies perpendicular to the bc plane and the last along b, 90° apart.", "Up to 10 eV, the mean ε₂, smoothed by 0.1 eV, has peaks of 7.2 at 3.2 eV, 2.4 at 5.1 eV, 2.0 at 6.5 eV and 2.8 at 7.8 eV.", "The mean indices, the absorption, its onsets and the efficiency are from n and k averaged over the three principal polarisations, whose permittivities are the eigenvalues of the complex tensor. The electronic permittivity is the mean of those eigenvalues in the static limit, and so needn't be the mean index squared.", "Sunlight (AM1.5G) offers 2.0 mA/cm² above the band gap of 2.97 eV, of which a film 500 nm thick on a mirror, with no reflection at its front, absorbs 1.8. With only the radiative loss of a perfect absorber with that gap, a film's efficiency would be 4.5%."]}, "run_times": {"this_property": ["HSE06 single point with band energies (10 atoms, 40 k-points, bands at 5 k-points): 19 s on 16 vCPUs (Intel Xeon).", "r²SCAN single point with independent-particle optics (10 atoms, 72 k-points, 36-point k-mesh for the optics, 87 bands, k·p interpolation between the k-points): 51 s on 4 vCPUs (Intel Xeon).", "r²SCAN single point with independent-particle optics (10 atoms, 72 k-points, 1 k-point for the optics, 18 empty bands): 21 s on 4 vCPUs (Intel Xeon).", "Together these used 9.9 vCPU-minutes."]}}